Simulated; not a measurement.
{"formula": "Mg2SeS", "space_group": "R-3m", "property": "point defect", "of": {"defect": "interstitial S"}, "method": {"name": "HSE06 supercell at one k-point, with the atoms held where r²SCAN left them after a search in PBEsol, and corrected for its size", "program": "VASP 6.6.1, with our DFT code for the band gap and the permittivities, and pydefect 0.10.1 for the correction"}, "notes": ["Charges from 0 to −2 were calculated, in a supercell of 48 atoms whose images lie 10.0 Å apart. There, at one mean-value k-point, away from Γ, VASP relaxed nine defect structures with PBEsol, and then, with r²SCAN, the best at each charge that the defect held. A relaxation stops, often at its first step in the second functional, once it is predicted to gain under 4 meV more in the first or 8 meV in the second, and that gain is counted. One that runs out of steps may have up to 50 meV left. The size correction (after Kumagai and Oba) uses a static permittivity of 15.9 to 16.1 by axis.", "Only its likeliest places were calculated, so a lower one may have been missed. Only the nearest neighbours are listed, so longer bonds may be left out.", "The remaining notes are on the crystal's structure and ground state.", "The gap in r²SCAN is typically 20 to 30% too narrow, by our tests."], "caution": "Some of these results are doubtful; see the notes after them.", "values": {"host_band_gap_eV": 2.89, "stable_charges": [0], "further_charges_may_be_stable": true, "transition_levels": []}, "structure": {"cell": {"a": 3.775, "c": 18.497}, "sites": [["Mg", "6c", 0, 0, 0.2469], ["Se", "3a", 0, 0, 0], ["S", "3b", 0, 0, 0.5]], "relaxed_in": "r²SCAN", "starting_structure": "a calculated one from the Alexandria database"}, "ground_state": {"method": "r²SCAN", "program": "our DFT code", "energy_above_hull_meV_per_atom": 19, "magnetic_order": "none"}, "notes_on_the_results": {"notes": ["VASP then ran HSE06 on four of the defect's structures and on the perfect cell, with the atoms held. Those are the states that were stable in r²SCAN or might become so, and the hybrid hasn't tested any other charge. The valence-band top is the perfect cell's highest level, moved by r²SCAN's step from its k-point to the true top, and the gap of 2.9 eV is HSE06's by our DFT code.", "The defect is neutral at every Fermi level, with no level found in the gap. No positive state was found to be stable in the gap. No negative state was found to be stable in the gap (though the crossing (0/−2) lies only 0.04 eV inside the conduction band).", "Counting from the valence-band top, the study from r²SCAN's energies, in the same gap, has no level in the gap.", "At a charge of 0, it has 1 S at 1.99 Å and 3 Mg at 2.42 Å, and one S atom has moved 1.0 Å away from it.", "No run was made at a positive charge, since the search stops where PBEsol shows no level of the defect's own for more holes, so such a state isn't ruled out.", "HSE06 often makes so wide a gap too narrow, by a few tenths of an eV or, in the widest, by over 2 eV, so levels may lie further from one edge or both than is given, and one just inside the true gap may be missed."], "on_the_method": {"known_error": "This sort of defect wasn't checked systematically, but donors' levels deeper than 0.1 eV were 0.3 eV from measured ones on average, and anion vacancies' 0.5 eV."}}, "run_times": {"this_property": ["Our DFT code, r²SCAN single point (4 atoms, 108 k-points): 4 s on 4 vCPUs (Intel Xeon).", "Our DFT code, HSE06 single point (4 atoms, 108 k-points): 10 s on 16 vCPUs (Intel Xeon).", "Our DFT code, r²SCAN single point with band energies (4 atoms, 256 k-points, bands at 4 k-points): 6 s on 4 vCPUs (Intel Xeon).", "Our DFT code, r²SCAN DFPT Γ-point phonons, permittivity and Born charges with their ground state (4 atoms, 108 k-points, further k-points of its own for the field's response): 18 s on 4 vCPUs (AMD EPYC).", "pydefect, finite-size charge corrections, 18 runs: 2 to 4 s each on 4 vCPUs (AMD EPYC), summing to 49 s.", "Its runs, timed or not, include those on the perfect crystal, and the semilocal search for the defect's structures."]}}